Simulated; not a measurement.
{"formula": "Ca2Pd5Sn", "space_group": "I4mm", "property": "plasma frequency and Fermi velocity", "method": {"name": "r²SCAN", "program": "The DFT code and BoltzTraP2 26.3.1", "known_error": "In our tests on 28 metals, its plasma frequencies missed the measured ones by 13% in the median and were mostly too high, most of all in the magnets Fe and FeSn, at 1.7 and 2.6 times the measured."}, "notes": ["BoltzTraP2 interpolated the bands from 2393 irreducible k-points. The sums over the Fermi surface are at 300 K, without spin–orbit coupling. The plasma frequency is Drude's, unscreened. All electrons are taken to have one mean free path λ, which isn't calculated. Correlations that make electrons heavier are left out."], "structure": {"cell": {"a": 6.352, "c": 7.152}, "sites": [["Ca", "4b", 0, 0.5, 0], ["Pd", "2a", 0, 0, 0.0284], ["Pd", "8c", 0.2236, 0.2236, 0.7447], ["Sn", "2a", 0, 0, 0.4278]], "relaxed_in": "r²SCAN", "starting_structure": "a calculated one from the Alexandria database"}, "values": {"plasma_frequency_eV": 2.48, "rms_fermi_velocity_1e5_m_per_s": 4.05, "resistivity_times_mean_free_path_1e-16_ohm_m2": 36.7, "lowest_plasma_frequency_eV": 1.57, "highest_plasma_frequency_eV": 2.83, "resistivity_times_mean_free_path_along_best_axis_1e-16_ohm_m2": 27.3, "resistivity_times_mean_free_path_along_worst_axis_1e-16_ohm_m2": 118}, "ground_state": {"method": "r²SCAN", "program": "dft", "energy_above_hull_meV_per_atom": 71, "magnetic_order": "none"}, "notes_on_the_results": {"notes": ["The plasma frequency is 2.83 eV in the ab plane and 1.57 along c, with a root mean square of 2.48. On their own k-mesh, these sums have 0.26 states per eV and atom at the Fermi level.", "The resistivity times λ is 27.3 × 10⁻¹⁶ Ω m² in the ab plane and 118 along c, with a harmonic mean of 36.7."]}, "run_times": {"this_property": ["r²SCAN single point with band energies, 2 runs (8 atoms, 7×7×7 k-mesh): 25 s (bands at 59 k-points) and 42 s (bands at 150 k-points) on 4 vCPUs (AMD EPYC).", "r²SCAN single point with band energies, 8 runs (8 atoms, 7×7×7 k-mesh): from 14 s (bands at 349 k-points) to 29 s (bands at 1,196 k-points) on 16 vCPUs (AMD EPYC), summing to 2.7 min.", "BoltzTraP2, band interpolation and Boltzmann transport, 5 runs (8 atoms, 4 bands): from 6 s (59 irreducible k-points) to 40 s (2,393 irreducible k-points) on 4 vCPUs (AMD EPYC), summing to 70 s.", "Together these used 52 vCPU-minutes."]}}